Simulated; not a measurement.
{"formula": "K3SiF7", "space_group": "P4/mbm", "property": "relaxed structure and formation energy", "method": {"name": "r²SCAN", "program": "dft", "known_error": "On oxides and halides in our tests, it missed measured formation enthalpies by 0.07 eV per atom and volumes by 1% on average. Its competing phases and elements may have used one too. Put on one zero, their energies agreed within 0.13 meV per atom in nine of ten, but about one magnetic run in fifty ended in another state."}, "notes": ["A learned potential took the relaxation's first steps, and DFT finished it. No distortion of lower symmetry was looked for, except any that an order of spins or orbitals brings, so the crystal may be unstable against one.", "The hull is built from a list of measured and predicted phases of these elements, in the same method. Most of those were relaxed by a learned potential and then loosely by DFT, which in a few left the potential's cell as it was.", "A label such as K1 counts that element's sites, in the structure's order.", "The formation energy is relative to bcc K, diamond Si and F₂ molecules.", "Our list of phases has no other structure of this formula, so none was compared.", "The gap of a halide in r²SCAN is typically 25 to 35% too narrow, by our tests."], "structure": {"cell": {"a": 7.623, "c": 5.521}, "sites": [["K", "2a", 0, 0, 0], ["K", "4h", 0.1919, 0.6919, 0.5], ["Si", "2d", 0, 0.5, 0], ["F", "2b", 0, 0, 0.5], ["F", "4g", 0.1567, 0.6567, 0], ["F", "8k", 0.3899, 0.8899, 0.2191]], "relaxed_in": "r²SCAN", "before_relaxation": {"source": "a calculated one from the Materials Project", "space_group": "P4/mbm", "cell": {"a": 7.61, "c": 5.506}, "sites": [["K", "2a", 0, 0, 0], ["K", "4h", 0.1924, 0.6924, 0.5], ["Si", "2d", 0, 0.5, 0], ["F", "2b", 0, 0, 0.5], ["F", "4g", 0.1573, 0.6573, 0], ["F", "8k", 0.3896, 0.8896, 0.22]]}}, "values": {"formation_energy_eV_per_atom": -3.329, "energy_above_hull_meV_per_atom": 0, "cohesive_energy_eV_per_atom": 4.54, "band_gap_eV": 7.16, "gap_is_direct": true, "least_direct_gap_eV": 7.16, "density_g_per_cm3": 2.88, "volume_Å3_per_atom": 14.59, "magnetic_order": "none", "dimensions_of_bonding": 3, "is_polar": false, "nearest_neighbours_Å": {"Si–F": 1.69, "K–F": 2.64}, "neighbours": {"K1": "6 F (2 at 2.76 and 4 at 2.88 Å) [KF₆ octahedron; 8 more F at 3.32 Å]", "K2": "10 F at 2.64 to 2.85 Å", "Si": "6 F at 1.69 Å [SiF₆ octahedron]", "F1": "6 K (2 at 2.76 and 4 at 2.77 Å)", "F2": "1 Si at 1.69 Å and 4 K (2 at 2.79 and 2 at 2.88 Å)", "F3": "1 Si at 1.69 Å and 3 K (1 at 2.64 and 2 at 2.85 Å)"}, "shortest_distances_of_other_pairs_Å": {"K–Si": 3.45, "K–K": 3.91}, "lowest_mixture_of_other_formulas": [{"formula": "K2SiF6", "space_group": "P6_3mc", "share_of_atoms": 0.818, "formation_energy_eV_per_atom": -3.418, "structure_is_from": "the Materials Project"}, {"formula": "KF", "space_group": "Fm-3m", "share_of_atoms": 0.182, "formation_energy_eV_per_atom": -2.929, "structure_is_from": "the Materials Project"}], "energy_above_that_mixture_meV_per_atom": 0}, "notes_on_the_results": {"notes": ["The relaxed crystal is itself among the listed phases, one from the Materials Project, and the Materials Project or the COD lists a sample in its space group.", "No moments survive from a start with parallel spins.", "The band gap is direct, at Γ."]}, "run_times": {"relaxation_and_ground_state": ["r²SCAN single point, 2 runs (22 atoms): 13 s (175 k-points) and 15 s (36 k-points, spin-polarised) on 4 vCPUs (AMD EPYC).", "r²SCAN relaxation (22 atoms, 36 k-points, 4 steps): 12 s on 4 vCPUs (AMD EPYC).", "r²SCAN single point with band energies (22 atoms, 36 k-points, bands at 38 k-points): 8 s on 16 vCPUs (AMD EPYC).", "r²SCAN single point with band energies (22 atoms, 36 k-points, bands at 6 k-points): 10 s on 4 vCPUs (AMD EPYC).", "Together these used 5.5 vCPU-minutes."]}}